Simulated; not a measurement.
{"formula": "HfCoSb", "space_group": "F-43m", "property": "relaxed structure and ground state", "method": {"name": "PBE", "program": "dft", "in_general": "The crystal is relaxed with density functional theory in a plane-wave PAW code, using PBE, a GGA functional, with spin. DFT starts from a learned potential's guess (PET-MAD or PET-OMat) where that lies near the starting structure, and from the starting structure too where the guess goes far. A few collinear magnetic orders are tried wherever a moment survives, and the relaxation keeps the starting symmetry unless such an order lowers it. All this is at 0 K, for perfectly ordered crystals, without zero-point energy, spin–orbit coupling, a Hubbard U or long-range dispersion forces."}, "values": {"volume_Å3_per_atom": 18.65, "density_g_per_cm3": 10.66, "formation_energy_eV_per_atom": -0.683, "band_gap_eV": 1.13, "least_direct_gap_eV": 1.85, "magnetic_order": "none"}, "structure": {"cell": {"a": 6.071}, "sites": [["Hf", "4a", 0, 0, 0], ["Co", "4c", 0.25, 0.25, 0.25], ["Sb", "4b", 0.5, 0.5, 0.5]], "relaxed_in": "PBE", "starting_structure": "a calculated one from the Open Quantum Materials Database", "before_relaxation": {"space_group": "F-43m", "cell": {"a": 6.026}, "sites": [["Hf", "4a", 0, 0, 0], ["Co", "4c", 0.25, 0.25, 0.25], ["Sb", "4b", 0.5, 0.5, 0.5]]}}, "notes_on_the_results": {"notes": ["Relaxed HfCoSb: space group F-43m, 3 atoms in the primitive cell, 18.65 Å³ per atom, 10.66 g/cm³", "Neighbours: Hf has 4 Co at 2.63 Å and 6 Sb at 3.04 Å. Co has 4 Sb at 2.63 Å and 4 Hf at 2.63 Å. Sb has 4 Co at 2.63 Å and 6 Hf at 3.04 Å.", "Formation energy: −0.683 eV per atom, from hcp Hf (space group P6_3/mmc), ferromagnetic hcp Co (space group P6_3/mmc) and rhombohedral Sb (space group R-3m).", "Magnetism: no moments survive from a start with parallel spins.", "Band gap (PBE): 1.13 eV, indirect, from L to X. The least direct gap is 1.85 eV, at a point near k = (1, 0.08, 0). Here k is in the reciprocal axes of the conventional cell."]}, "run_times": {"this_calculation": ["The learned potential PET-OMat, first guess at the structure, which DFT may not use (3 atoms): 12 s on 4 vCPUs (AMD EPYC).", "PBE single point, 2 runs (3 atoms): 3 s (9×9×9 k-mesh) and 4 s (6×6×6 k-mesh, spin-polarised) on 4 vCPUs (AMD EPYC).", "PBE relaxation (3 atoms, 6×6×6 k-mesh, 5 steps): 5 s on 4 vCPUs (AMD EPYC).", "PBE single point with band energies, 3 runs (3 atoms, 6×6×6 k-mesh): from 3 s (bands at 16 k-points) to 4 s (bands at 47 k-points) on 4 vCPUs (AMD EPYC), summing to 10 s.", "Together these used 2.3 vCPU-minutes."]}}